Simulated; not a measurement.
{"formula": "La3AuZn3", "space_group": "Imm2", "property": "orbital make-up of the electronic states", "method": {"name": "r²SCAN, with Löwdin's projections of the states", "program": "our DFT code", "known_error": "In our tests on 61 crystals, our DFT code and VASP agreed within 0.05 eV on a centre and 1 point on a share nine times in ten, but another choice of orbitals often changes a share by 10 to 60% of itself, and typically moves a centre by 0.1 eV, or by 0.3 for an early metal's d and 0.7 for a metal's p."}, "notes": ["Our DFT code projects the states on free atoms' orbitals, made orthogonal by Löwdin's method, and our own script averages over energy, so counts and shares are approximate.", "A shell's centre is the mean energy of the middle 80% of its filled states, over all its element's atoms, and its marks are the means around their 10% and 90% points. Its count includes its share of the bonds, so a formally empty shell has one too.", "In our tests against measurement (in arXiv:1505.05245 and arXiv:2007.11150), r²SCAN put the d states of Zn and Cd 1.6 to 3.2 eV too high.", "Energies are from the Fermi level, and states are counted down to −12 eV, or −17 for La 5d and Zn 3d. A shell may have gaps between its marks, so its centre is a mean and needn't be a level. Weight in a distant band can pull a mark far out, and the centre too.", "Densities of states are of both spins, and are converged to about 5%, except beside narrow peaks and in dips. Those at the Fermi level are averaged over about 0.1 eV, so beside a steep edge they take in its tail.", "The rest of the states lies in shells that aren't named, such as most elements' outer s, or in no orbital, as between the atoms. Most metals' empty p shells aren't projected on, so their neighbours' counts and shares take in part of that weight.", "The d shell of La is wide enough to take in part of the neighbours' states, so its weight in the filled states and at the Fermi level can be too high.", "The f shell of La is empty in the free atom, so its count is mixed in from other states, and its weight in the filled states and at the Fermi level depends much on the projection.", "These states are calculated without spin–orbit coupling, which would split Au 5d."], "caution": "The crystal's structure or ground state is in some doubt; see the notes after the results.", "structure": {"cell": {"a": 3.81, "b": 4.597, "c": 20.301}, "sites": [["La", "2a", 0, 0, 0], ["La", "2a", 0, 0, 0.3778], ["La", "2b", 0, 0.5, 0.1859], ["Au", "2b", 0, 0.5, 0.6239], ["Zn", "2a", 0, 0, 0.5495], ["Zn", "2a", 0, 0, 0.8228], ["Zn", "2b", 0, 0.5, 0.7553]], "relaxed_in": "r²SCAN", "starting_structure": "a calculated one from the Alexandria database"}, "values": {"filled_shells": {"La 5d": {"electrons_per_atom": 2.6, "centre_eV": -1.66, "lower_mark_eV": -5.2, "upper_mark_eV": -0.2}, "La 4f": {"electrons_per_atom": 0.2, "centre_eV": -1.28, "lower_mark_eV": -5.1, "upper_mark_eV": -0.1}, "Au 5d": {"electrons_per_atom": 9.6, "centre_eV": -5.05, "lower_mark_eV": -5.9, "upper_mark_eV": -4.3}, "Zn 3d": {"electrons_per_atom": 9.9, "centre_eV": -7.3, "lower_mark_eV": -7.5, "upper_mark_eV": -7.0}}, "states_at_the_fermi_level_per_eV_per_atom": 0.9, "mean_states_per_eV_per_atom_in_ranges_from_the_fermi_level": {"−1.5 to 0 eV": 0.7, "−0.3 to 0 eV": 0.77, "0 to 0.3 eV": 0.96, "0 to 1.5 eV": 0.92}, "shares_at_the_fermi_level_percent": {"La 5d": 64, "La 4f": 8, "Au 5d": 1, "Zn 3d": 1, "the rest": 27}, "states_at_the_fermi_level_per_eV_per_atom_of_its_element": {"La 5d": 1.34, "La 4f": 0.16, "Au 5d": 0.067, "Zn 3d": 0.011}}, "ground_state": {"method": "r²SCAN", "program": "our DFT code", "energy_above_hull_meV_per_atom": 50, "magnetic_order": "none", "kind_of_order_is_decided_in_this_method": false}, "notes_on_the_results": {"notes": ["Within 1.5 eV of the Fermi level the density of states, per eV and atom and averaged over about 0.1 eV, is highest (1.18) at +0.50 eV. Within 1.5 eV of the Fermi level it is lowest (0.26) at the lower end of that range.", "The remaining notes are on the crystal's structure and ground state.", "The magnetic order is undecided, since the lowest states are too close to rank with confidence."]}, "run_times": {"this_property": ["Our DFT code, r²SCAN single point with density of states (7 atoms, 10×10×10 k-mesh, 18×18×18 k-mesh for the density of states): 99 s on 16 vCPUs (AMD EPYC)."]}}